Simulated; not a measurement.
{"formula": "MnOF", "space_group": "P4_12_12", "property": "band gap and magnetic moments under pressure", "method": {"name": "r²SCAN+U (U = 1.7 eV on Mn), from cells of slightly less and more volume with the shape and atoms relaxed, at 0 K", "program": "dft", "known_error": "In our tests of r²SCAN on nine mostly stiff crystals without moments, the gap's dE/d ln V was on average 1.0 eV from the measured one and its dE/dP 7 meV per GPa, though a soft crystal's error per GPa can be many times that, and those tests say nothing of a magnet's slopes."}, "notes": ["The remaining notes are on the crystal's structure and ground state.", "In our tests on oxides, the gap in r²SCAN with a U missed measured ones by 0.5 eV on average, and was about as often too wide as too narrow.", "r²SCAN+U can choose the wrong magnetic order, or give one to a crystal that really has none."], "values": {"gap_slope_with_pressure_meV_per_GPa": 18.8, "gap_slope_with_log_volume_eV": -3.17, "least_direct_gap_slope_with_log_volume_eV": -3.17, "log_moment_slope_with_log_volume": 0.23, "hydrostatic_bulk_modulus_GPa": 169}, "structure": {"cell": {"a": 4.566, "c": 6.199}, "sites": [["Mn", "4a", 0.029, 0.029, 0], ["O", "4a", 0.324, 0.324, 0], ["F", "4a", 0.727, 0.727, 0]], "relaxed_in": "r²SCAN+U (U = 1.7 eV on Mn)", "starting_structure": "a calculated one from the Alexandria database"}, "ground_state": {"method": "r²SCAN+U", "program": "dft", "energy_above_hull_meV_per_atom": 17, "band_gap_eV": 0.6, "magnetic_order": "ferromagnetic"}, "notes_on_the_results": {"notes": ["With 2% less and more volume (steps of 0.02 in ln V), and the shape and atoms relaxed, in the same magnetic order, the pressure changes by +3.54 and −3.21 GPa, which is a bulk modulus of 169 GPa. Each 1% of volume changes a by 0.39% and c by 0.22%.", "The r²SCAN+U gap changes by +63 meV when squeezed and by −63 meV when stretched, so dE/d ln V is −3.17 eV and dE/dP is 18.8 meV per GPa.", "The gap stays direct, so the least direct gap has nearly the same slope.", "The integral of the spin density's size, which is 1.40 μB per atom, changes by −0.45% when squeezed and by +0.48% when stretched, so d ln m/d ln V is 0.23. The net moment doesn't change.", "The remaining notes are on the crystal's structure and ground state.", "The gap depends on the magnetic order: on the k-points of the final runs in r²SCAN+U, an order with opposed spins at +11.0 meV per Mn has a gap about 0.5 eV wider than the given order's."]}, "run_times": {"this_property": ["r²SCAN+U relaxation in a fixed cell, 5 runs (12 atoms, 294 k-points, spin-polarised): from 12 s (1 step) to 24 s (4 steps) on 16 vCPUs (AMD EPYC), summing to 82 s.", "r²SCAN+U single point with band energies, 3 runs (12 atoms, 294 k-points, bands at 43 k-points, spin-polarised): 10 to 12 s each on 16 vCPUs (AMD EPYC), summing to 34 s.", "Together these used 31 vCPU-minutes."]}}